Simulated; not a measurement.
{"formula": "La15In4Al", "space_group": "P4/mmm", "property": "magnetic moments under pressure", "method": {"name": "r²SCAN, from cells of slightly less and more volume with the shape and atoms relaxed, at 0 K", "program": "dft", "known_error": "In our tests of r²SCAN on three strongly magnetic metals, the net moment's fall with pressure was within 12% of the measured one in two of them, but three times too small in YFe₂, and in 29 crystals whose d ln m/d ln V was 1 or more, another meta-GGA found no magnetic order in half, and typically differed by a factor of two in the rest."}, "caution": "The crystal's structure or ground state is in some doubt; see the notes after the results.", "structure": {"cell": {"a": 5.059, "c": 25.304}, "sites": [["La", "1a", 0, 0, 0], ["La", "2e", 0, 0.5, 0.5], ["La", "2g", 0, 0, 0.1973], ["La", "2g", 0, 0, 0.3994], ["La", "4i", 0, 0.5, 0.0967], ["La", "4i", 0, 0.5, 0.2987], ["In", "2h", 0.5, 0.5, 0.1983], ["In", "2h", 0.5, 0.5, 0.3993], ["Al", "1c", 0.5, 0.5, 0]], "relaxed_in": "r²SCAN", "starting_structure": "a calculated one from the Alexandria database"}, "values": {"log_moment_slope_with_log_volume": 14.9, "hydrostatic_bulk_modulus_GPa": 35.4}, "ground_state": {"method": "r²SCAN", "program": "dft", "energy_above_hull_meV_per_atom": 13, "magnetic_order": "ferromagnetic", "kind_of_order_is_decided_in_this_method": false}, "notes_on_the_results": {"notes": ["With 2% less and more volume (steps of 0.02 in ln V), and the shape and atoms relaxed, in the same magnetic order, the pressure changes by +0.75 and −0.67 GPa, which is a bulk modulus of 35.4 GPa. Each 1% of volume changes a by 0.33% and c by 0.35%.", "The integral of the spin density's size, which is 0.20 μB per atom, changes by −29.97% when squeezed and by +29.72% when stretched, so d ln m/d ln V is 14.92. The net moment changes by −1.098 and +1.059 μB per formula unit.", "The remaining notes are on the crystal's structure and ground state.", "The magnetic order is undecided, since the lowest states are too close to rank with confidence. DFT often gives a metal weak moments that the real one lacks, so this one's may not be real."]}, "run_times": {"this_property": ["r²SCAN relaxation in a fixed cell, 5 runs (20 atoms, 144 k-points, spin-polarised): from 1.9 min (2 steps) to 7.3 min (3 steps) on 16 vCPUs (Intel Xeon), summing to 19 min."]}}